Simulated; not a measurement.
{"formula": "Ba2Sn2S5", "space_group": "C2/m", "property": "band gap", "method": {"name": "HSE06, without phonons or spin–orbit coupling, but for the values that name the coupling", "program": "dft", "known_error": "In our tests on 27 semiconductors to which it gave under 1 eV, HSE06 missed the measured gap by 0.2 eV on average."}, "notes": ["HSE06's band edges were sought on its k-mesh, at points where the ground state's bands lie at or near their edges, and where its own levels pointed to a narrower gap. So a place that symmetry doesn't fix is usually taken from those bands, and is only rough.", "The change that spin–orbit coupling makes to the gap is from HSE06 made self-consistent with it.", "Coordinates of k are in the reciprocal axes of the conventional cell."], "caution": "The crystal's structure or ground state is in some doubt; see the notes after the results.", "structure": {"cell": {"a": 14.063, "b": 5.562, "c": 7.125, "beta": 114.45}, "sites": [["Ba", "4i", 0.3924, 0, 0.6873], ["Sn", "4i", 0.1513, 0, 0.8757], ["S", "2a", 0, 0, 0], ["S", "4i", 0.1514, 0, 0.5348], ["S", "4i", 0.3473, 0, 0.1098]], "relaxed_in": "r²SCAN+rVV10", "starting_structure": "a calculated one from the Alexandria database"}, "values": {"band_gap_eV": 0.27, "gap_type": "indirect", "valence_top_at": "near k = (0.01, 0.43, 0.24)", "conduction_bottom_at": "near k = (0.12, 0, 0.29)", "least_direct_gap_eV": 1.09, "least_direct_gap_at": "near k = (0.05, 0.37, 0.33)", "band_gap_with_spin_orbit_eV": 0.27, "least_direct_gap_with_spin_orbit_eV": 1.09}, "ground_state": {"method": "r²SCAN+rVV10", "program": "dft", "energy_above_hull_meV_per_atom": 115, "band_gap_eV": 0.0, "band_gap_with_spin_orbit_eV": 0.05, "magnetic_order": "none"}, "notes_on_the_results": {"notes": ["The remaining notes are on the crystal's structure and ground state.", "The ground state's bands, in r²SCAN+rVV10, touch or overlap only slightly, and that functional can close a real gap."]}, "run_times": {"this_property": ["HSE06 single point with band energies, 2 runs (9 atoms): 11 s (16 k-points, bands at 3 k-points) and 19 s (60 k-points, bands at 8 k-points) on 16 vCPUs (AMD EPYC).", "HSE06+SOC single point with band energies (9 atoms, 16 k-points, bands at 3 k-points): 60 s on 16 vCPUs (AMD EPYC).", "Together these used 24 vCPU-minutes."]}}